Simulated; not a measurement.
{"formula": "Tl2CdSnSe4", "space_group": "I-42m", "property": "relaxed structure and ground state", "method": {"name": "r²SCAN+rVV10", "program": "dft", "spin_orbit_shift_from": {"band gap": "r²SCAN+rVV10+SOC", "formation energy": "r²SCAN+rVV10+SOC"}, "in_general": "The crystal is relaxed with density functional theory in a plane-wave PAW code, using r²SCAN+rVV10, with spin. That is r²SCAN, a meta-GGA functional, with the nonlocal rVV10 term for dispersion forces. DFT starts from a learned potential's guess (PET-MAD or PET-OMat) where that lies near the starting structure, and from the starting structure too where the guess goes far. A few collinear magnetic orders are tried wherever a moment survives, and the relaxation keeps the starting symmetry unless such an order lowers it. All this is at 0 K, for perfectly ordered crystals, without zero-point energy, spin–orbit coupling or a Hubbard U."}, "structure": {"cell": {"a": 8.045, "c": 6.885}, "sites": [["Tl", "4c", 0, 0.5, 0], ["Cd", "2a", 0, 0, 0], ["Sn", "2b", 0, 0, 0.5], ["Se", "8i", 0.1739, 0.1739, 0.2655]], "relaxed_in": "r²SCAN+rVV10", "starting_structure": "a calculated one, made by putting other elements into a structure from the Materials Project or the Crystallography Open Database and relaxing it with the learned potential PET-OMat", "before_relaxation": {"space_group": "I-42m", "cell": {"a": 8.253, "c": 7.038}, "sites": [["Tl", "4c", 0, 0.5, 0], ["Cd", "2a", 0, 0, 0], ["Sn", "2b", 0, 0, 0.5], ["Se", "8i", 0.1704, 0.1704, 0.2661]]}}, "values": {"volume_Å3_per_atom": 27.85, "density_g_per_cm3": 7.12, "formation_energy_eV_per_atom": -0.563, "cohesive_energy_eV_per_atom": 3.1, "band_gap_eV": 0.92, "least_direct_gap_eV": 0.92, "formation_energy_with_spin_orbit_eV_per_atom": -0.523, "band_gap_with_spin_orbit_eV": 0.7, "magnetic_order": "none"}, "notes_on_the_results": {"notes": ["Relaxed Tl₂CdSnSe₄: space group I-42m, 8 atoms in the primitive cell, 27.85 Å³ per atom, 7.12 g/cm³", "Neighbours: Tl has 8 Se (4 at 3.38 and 4 at 3.49 Å) and 2 Tl at 3.44 Å. Cd has 4 Se at 2.69 Å [CdSe₄ tetrahedron, angles 95 to 117°]. Sn has 4 Se at 2.55 Å [SnSe₄ tetrahedron, angles 102 to 114°]. Se has 1 Sn at 2.55 Å, 1 Cd at 2.69 Å (Sn–Se–Cd 82°) and 4 Tl (2 at 3.38 and 2 at 3.49 Å). The shortest Cd–Sn distance is 3.44 Å.", "Formation energy: −0.563 eV per atom, from hcp Tl (space group P6_3/mmc), hcp Cd (space group P6_3/mmc), grey Sn (space group Fd-3m) and trigonal Se (space group P3_121).", "Magnetism: no moments survive from a start with parallel spins.", "Band gap (r²SCAN+rVV10): 0.92 eV, direct, at the zone-boundary point k = (1, 0, 0). Here k is in the reciprocal axes of the conventional cell.", "Band gap in r²SCAN+rVV10, with spin–orbit coupling: 0.70 eV, against 0.92 eV without it. With it the gap is direct, or nearly so.", "In r²SCAN+rVV10 the coupling raises the formation energy by 0.040 eV per atom, to −0.523."]}, "run_times": {"this_calculation": ["The learned potential PET-MAD, first guess at the structure, which DFT may not use (8 atoms): 13 s on 4 vCPUs (AMD EPYC).", "r²SCAN+rVV10 single point, 2 runs (8 atoms, 45 k-points): 6 s and 11 s (spin-polarised) on 4 vCPUs (AMD EPYC).", "r²SCAN+rVV10 relaxation (8 atoms, 45 k-points, 6 steps): 13 s on 4 vCPUs (AMD EPYC).", "r²SCAN+rVV10 relaxation (8 atoms, 192 k-points, 4 steps): 8 s on 16 vCPUs (AMD EPYC).", "r²SCAN+rVV10 single point with band energies, 2 runs (8 atoms, 5×5×5 k-mesh): 7 s (bands at 3 k-points) and 16 s (bands at 59 k-points) on 4 vCPUs (AMD EPYC).", "r²SCAN+rVV10+SOC single point with band energies, 2 runs (8 atoms, 45 k-points): 7 s (bands at 9 k-points) and 16 s (with a search for the band edges over many further k-points) on 16 vCPUs (AMD EPYC).", "Together these used 13 vCPU-minutes."]}}